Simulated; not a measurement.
{"formula": "K2TbYSe4", "space_group": "P2/m", "property": "refractive index and optical absorption", "method": {"name": "r²SCAN+rVV10 by independent particles, moved to HSE06's gap, without excitons, local fields, phonons or spin–orbit coupling", "program": "our DFT code", "known_error": "We have no test with 4f electrons held in the core, and in our tests on 54 other crystals with direct gaps over 1.2 eV, it missed the refractive index measured below the gap by 3% on average."}, "notes": ["The 4f electrons of Tb are held in the core, so every transition from or to them is missing, and the real crystal can absorb light below these onsets.", "The onsets share the error of HSE06's gap. In our tests on six semiconductors with 4f electrons in the core, HSE06's gap was narrower than the measured one, mostly an edge of absorption, by 0.35 eV on average and by up to 0.6.", "The remaining notes are on the crystal's structure and ground state.", "Tb is calculated as trivalent, with its 4f electrons held in the core, so their moment and levels are left out. Its PAW file is pslibrary's, regenerated with an added f projector that was set by agreement with VASP.", "The gap in r²SCAN+rVV10 is usually too narrow, but the 4f levels that are left out, above all Pr's and Tb's, can really lie inside a wide gap, and make the real one narrower still."], "structure": {"cell": {"a": 7.244, "b": 4.18, "c": 7.932, "beta": 107.73}, "sites": [["K", "1a", 0, 0, 0], ["K", "1e", 0.5, 0.5, 0], ["Tb", "1f", 0, 0.5, 0.5], ["Y", "1g", 0.5, 0, 0.5], ["Se", "2m", 0.2367, 0, 0.7084], ["Se", "2n", 0.2643, 0.5, 0.2918]], "relaxed_in": "r²SCAN+rVV10", "starting_structure": "a calculated one from the Alexandria database"}, "values": {"refractive_index_at_long_wavelengths": 2.28, "electronic_permittivity": 5.18, "refractive_index_at_589_nm": 2.42, "refractive_index_at_589_nm_by_polarisation": {"perpendicular to the ab plane": 2.31, "along a": 2.47, "along b": 2.47}, "birefringence_at_long_wavelengths": 0.121, "birefringence_at_589_nm": 0.167, "abbe_number": null, "onset_of_direct_absorption_at_1_per_μm_eV": 3.5, "onset_above_band_gap_eV": 0.78, "onset_of_direct_absorption_at_10_per_μm_eV": 3.6, "direct_absorption_at_589_nm_per_μm": 0, "efficiency_of_an_ideal_solar_cell_0.5_μm_thick_by_direct_absorption_percent": 1.1}, "ground_state": {"method": "r²SCAN+rVV10", "program": "our DFT code", "energy_above_hull_meV_per_atom": 0, "magnetic_order_without_4f_moments": "none"}, "notes_on_the_results": {"notes": ["Every transition is moved up by 0.48 eV, which makes the least direct gap 2.72 eV, as in HSE06. That is also its band gap.", "The transition across r²SCAN+rVV10's least direct gap, at Γ, is forbidden or nearly so: its Kane energy 2|p|²/m is under 0.01 eV. The first transition at that point whose mean Kane energy is 1 eV or more lies 0.79 eV higher.", "Direct absorption that is under 1 per μm, but can still matter in a thick piece, begins at the least direct gap of 2.72 eV.", "The polarisations' onsets lie close together: their spread, from where one reaches 1 per μm to where all do, is 0.08 eV.", "Up to 10 eV, the mean ε₂, smoothed by 0.1 eV, has peaks of 9.3 at 4.0 eV and 8.2 at 7.5 eV.", "The mean index rises by 0.1273 from 656 to 486 nm, for an Abbe number of 11.2, which doesn't count, since the crystal absorbs at or near those wavelengths.", "Sunlight (AM1.5G) offers 3.8 mA/cm² above the band gap of 2.72 eV, of which a film 500 nm thick on a mirror, with no reflection at its front, absorbs 0.5. With only the radiative loss of a perfect absorber with that gap, a film's efficiency would be 1.1%."]}, "run_times": {"this_property": ["Our DFT code, HSE06 single point with band energies (8 atoms, 48 k-points, bands at 3 k-points): 98 s on 16 vCPUs (Intel Xeon).", "Our DFT code, r²SCAN+rVV10 single point with independent-particle optics (8 atoms, 80 k-points, 103 bands, k·p interpolation between the k-points): 2.2 min on 4 vCPUs (Intel Xeon).", "Our DFT code, r²SCAN+rVV10 single point with independent-particle optics (8 atoms, 80 k-points, 1 k-point for the optics, 26 empty bands): 37 s on 4 vCPUs (Intel Xeon).", "Together these used 37 vCPU-minutes."]}}